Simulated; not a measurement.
{"formula": "TlTaTeO6", "space_group": "P312", "property": "Bader charges", "method": {"name": "r²SCAN, with Bader's analysis of the density", "program": "our DFT code", "known_error": "In our tests on over 100 crystals, our DFT code's and VASP's mean charges of an element differed by 0.01 e in the median, and by about 0.3 e at most, in perchlorates, where our DFT code's match a calculation with all the electrons."}, "notes": ["A Bader charge is not an oxidation state: in a salt it's usually smaller, and in an alloy it also counts how the atoms share the space.", "Our own script averages the atoms' charges, and gives any maximum of the density on a bond between two like atoms of a non-metal or metalloid to those atoms.", "The values leave out spin–orbit coupling.", "The remaining notes are on the crystal's structure and ground state.", "The gap in r²SCAN is typically 20 to 30% too narrow, by our tests."], "values": {"mean_charges_e": {"Tl": 0.88, "Ta": 3.01, "Te": 3.42, "O": -1.22}, "mean_basin_volumes_Å3": {"Tl": 31.8, "Ta": 9.3, "Te": 8.7, "O": 16.2}}, "structure": {"cell": {"a": 5.312, "c": 6.165}, "sites": [["Tl", "1a", 0, 0, 0], ["Ta", "1d", "1/3", "2/3", 0.5], ["Te", "1f", "2/3", "1/3", 0.5], ["O", "6l", 0.3973, 0.0086, 0.6773]], "relaxed_in": "r²SCAN", "starting_structure": "a calculated one from the Alexandria database"}, "ground_state": {"method": "r²SCAN", "program": "our DFT code", "energy_above_hull_meV_per_atom": 87, "magnetic_order": "none"}, "notes_on_the_results": {"notes": ["The basins leave out 2% of the cell, where the density is under 0.001 electrons per bohr³.", "The remaining notes are on the crystal's structure and ground state.", "The crystal lies 87 meV per atom above another structure of this formula, one built by analogy with a form of TlTaWO₆, in space group Ima2."]}, "run_times": {"this_property": ["Our DFT code, r²SCAN single point with Bader charges (9 atoms, 294 k-points): 19 s on 4 vCPUs (Intel Xeon)."]}}